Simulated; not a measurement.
{"formula": "MoRuP", "space_group": "Pnma", "property": "electric field gradients and quadrupole couplings", "method": {"name": "r²SCAN", "program": "dft", "known_error": "In our tests on 74 crystals, none a known magnet or with a U, 83 quadrupole couplings lay typically 10% from the measured ones, but small ones can be far off, and in four salts with nearly degenerate d orbitals Fe's Mössbauer splittings were mostly 1.6 to 3 times too large."}, "notes": ["The gradients are for atoms at rest. Vzz is the tensor's principal value of largest size. A coupling is the size of eQVzz/h, for the isotope's tabulated quadrupole moment Q (Stone, IAEA, INDC(NDS)-0833, 2021).", "The gradients are those of the magnetic state, whose order, uneven filling of the orbitals or slight distortion can give a site a gradient or an asymmetry that the structure's symmetry forbids. Where it makes a site's atoms differ, the largest is given. An NQR line leaves out the hyperfine field of that order, which would split it.", "The remaining notes are on the crystal's structure and ground state.", "The measured crystal that matches it was made under high pressure, and may be only metastable at normal pressure.", "r²SCAN can give a metal moments that are too large, or that the real one lacks, and can choose the wrong order."], "caution": "Some of these results are doubtful; see the notes after them.", "values": {"sites": {"Mo": {"Vzz_1e21_V_per_m2": -7.79, "asymmetry": 0.47, "Vzz_axis": "at 13° to its shortest bond (to P)", "isotope": "95Mo", "quadrupole_coupling_size_MHz": 4.14, "highest_NQR_line_MHz": 1.19}, "Ru": {"Vzz_1e21_V_per_m2": -1.31, "asymmetry": 0.91, "isotope": "101Ru", "quadrupole_coupling_size_MHz": 14.5, "highest_NQR_line_MHz": 3.9}, "P": {"Vzz_1e21_V_per_m2": -1.38, "asymmetry": 0.87}}}, "structure": {"cell": {"a": 6.106, "b": 3.817, "c": 6.945}, "sites": [["Mo", "4c", 0.0265, 0.25, 0.1676], ["Ru", "4c", 0.1419, 0.25, 0.5673], ["P", "4c", 0.2606, 0.25, 0.8816]], "relaxed_in": "r²SCAN", "starting_structure": "a measured one from the Crystallography Open Database"}, "ground_state": {"method": "r²SCAN", "program": "dft", "energy_above_hull_meV_per_atom": 0, "magnetic_order": "antiferromagnetic"}, "notes_on_the_results": {"notes": ["By Löwdin's projections, Mo's d orbitals hold 5.35 electrons, and dxy + dx²−y² − (dxz + dyz)/2 − dz² is −0.10, with z along the axis of Vzz. These counts move charge from anions to cations, so they compare only between sites with like neighbours, and to about 0.03 electron. A positive imbalance makes Vzz more positive, but uneven p orbitals, which aren't counted, often outweigh it.", "At Ru and P, a coarser mesh of k-points may change the gradient by up to a quarter, or by 0.04 × 10²¹ V/m² where it is small.", "Where the asymmetry is near 1, Vzz's sign and axis say little.", "The remaining notes are on the crystal's structure and ground state.", "Learned potentials relaxed some other structures of this formula and put them higher, and DFT didn't calculate them, so one may still be lower."]}, "run_times": {"this_property": ["r²SCAN single point with electric field gradients, 2 runs (12 atoms, spin-polarised): 38 s (540 k-points) and 69 s (1,176 k-points) on 16 vCPUs (AMD EPYC).", "r²SCAN single point (12 atoms, 540 k-points, spin-polarised): 35 s on 16 vCPUs (AMD EPYC).", "Together these used 38 vCPU-minutes."]}}